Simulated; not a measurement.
{"formula": "Nb6Ru2Al", "space_group": "C2/m", "property": "electric field gradients and quadrupole couplings", "method": {"name": "r²SCAN", "program": "dft", "known_error": "In our tests on 74 crystals, 83 quadrupole couplings of various elements lay typically 10% from the measured ones, and within 25% four times in five, though small ones can be far off."}, "notes": ["The gradients are for atoms at rest. Vzz is the tensor's principal value of largest size. A coupling is the size of eQVzz/h, for the isotope's tabulated quadrupole moment Q (Stone, IAEA, INDC(NDS)-0833, 2021). A site's number counts its element's sites in the structure's order."], "caution": "Some of these results are doubtful; see the notes after them.", "structure": {"cell": {"a": 10.153, "b": 3.214, "c": 9.633, "beta": 109.08}, "sites": [["Nb", "4i", 0.0024, 0, 0.6763], ["Nb", "4i", 0.323, 0, 0.1097], ["Nb", "4i", 0.3301, 0, 0.4408], ["Ru", "4i", 0.3383, 0, 0.7775], ["Al", "2a", 0, 0, 0]], "relaxed_in": "r²SCAN", "starting_structure": "a calculated one from the Alexandria database"}, "values": {"sites": {"Nb1": {"Vzz_1e21_V_per_m2": 3.36, "asymmetry": 0.19, "isotope": "93Nb", "quadrupole_coupling_size_MHz": 26.0, "highest_NQR_line_MHz": 4.32}, "Nb2": {"Vzz_1e21_V_per_m2": 4.02, "asymmetry": 0.83, "isotope": "93Nb", "quadrupole_coupling_size_MHz": 31.1, "highest_NQR_line_MHz": 4.88}, "Nb3": {"Vzz_1e21_V_per_m2": 3.77, "asymmetry": 0.6, "isotope": "93Nb", "quadrupole_coupling_size_MHz": 29.2, "highest_NQR_line_MHz": 4.72}, "Ru": {"Vzz_1e21_V_per_m2": 7.09, "asymmetry": 0.04, "isotope": "101Ru", "quadrupole_coupling_size_MHz": 78.9, "highest_NQR_line_MHz": 23.7}, "Al": {"Vzz_1e21_V_per_m2": 1.22, "asymmetry": 0.55, "Vzz_axis": "along b", "isotope": "27Al", "quadrupole_coupling_size_MHz": 4.34, "highest_NQR_line_MHz": 1.24}}}, "ground_state": {"method": "r²SCAN", "program": "dft", "energy_above_hull_meV_per_atom": 42, "magnetic_order": "none"}, "notes_on_the_results": {"notes": ["By Löwdin's projections, Al's p orbital along the axis of Vzz holds 0.72 electrons, and the two across it 0.82 each on average. These counts move charge from anions to cations, so they compare only between sites with like neighbours, and to about 0.03 electron. In our tests an imbalance of under 0.2 electron followed the gradient poorly.", "At Nb1, Nb2, Nb3 and Ru, a coarser mesh of k-points may change the gradient by up to a quarter, or by 0.04 × 10²¹ V/m² where it is small.", "Where the asymmetry is near 1, Vzz's sign and axis say little."]}, "run_times": {"this_property": ["r²SCAN single point with electric field gradients, 2 runs (9 atoms): 15 s (1,458 k-points) and 32 s (2,625 k-points) on 16 vCPUs (AMD EPYC).", "r²SCAN single point (9 atoms, 675 k-points): 15 s on 16 vCPUs (AMD EPYC).", "Together these used 17 vCPU-minutes."]}}